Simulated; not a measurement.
{"property": "hyperfine couplings of a paramagnetic defect, as ESR and ENDOR would see them", "host": "4H-SiC", "formula": "SiC", "defect": "B on a site of Si next to a vacancy of C", "symbol": "B_Si–v_C", "charge": 0, "spin_S": "1/2", "lies_on": "the hexagonal site of C and the quasi-cubic site of Si", "method": "Every coupling is calculated by DFT, and not measured, in the plane-wave PAW program VASP 6.6.1 (a patched build), with the tensors as in Szász, Hornos, Marsman and Gali (Phys. Rev. B 88, 075202). Each is under its method's name: the screened hybrid HSE06; DD-PBE0, an unscreened hybrid with a share of 1/ε∞ = 0.151 of exact exchange (with ε∞ from r²SCAN in our DFT code); the meta-GGA r²SCAN; or the GGA PBEsol. With less exact exchange a trapped carrier tends to spread further. The cell has 160 sites, on r²SCAN's lattice from our DFT code, with the Γ point alone, a cutoff of 400 eV and the PAW files B, C and Si_GW. The starting structure and the spin came from an earlier search over sites, shapes and spins, in r²SCAN and HSE06 in our DFT code. HSE06 relaxed it at that spin, aiming at forces under 0.05 eV/Å. Each method was then made self-consistent at that one structure and spin, from HSE06's orbitals. To show the one k-point's error, which is probably smaller in the hybrids, PBEsol was also run on a 2×2×2 Monkhorst–Pack mesh. The contact term includes VASP's perturbative term for the core's polarisation at B and C, which VASP finds with a GGA's potential in every method. It leaves out the frozen core's polarisation at Si. The calculation is scalar-relativistic, with no spin–orbit coupling, and so has no g shift and no orbital term. It has no vibrations either. Nuclear spins, moments and abundances are from EasySpin's table, after Stone (IAEA INDC(NDS)-0658 and 0650).", "lab_check": "For nuclei other than transition-metal guests' own, the method passed its check against 73 measured couplings of 45 centres: HSE06's median error in a coupling's size was 7%, with 65 within 30%. DD-PBE0's was 7%, r²SCAN's 10% and PBEsol's 19%. HSE06's median error in 16 measured quadrupole couplings' sizes was 8%, and 58 of 71 centres had the point group of their source's model. Signs weren't checked, and many of the measured values were read from abstracts or from others' tables. Another 8 measured centres have no finished calculation.", "known_error": "In tests in HSE06 on a few centres, the largest coupling of the atom with the most spin changed by up to 7% in a cell twice as large (5 centres, in SiC, AlN, Si₃N₄ and HfO₂), by up to 3% with a higher cutoff and finer grids (9 centres), and by under 1% when relaxed further (10). In the first two of those tests, weaker couplings changed by up to 11% and 6%. All of those were at the Γ point. For five more centres in smaller cells of InGaZnO₄, In₂O₃ and ZnO, three of them at a mean-value point, the higher cutoff and finer grids changed none by over 4%. In narrower gaps the spin reaches further, and the errors are larger: for Se⁺ in Si, in PBEsol, 512 sites on a mesh changed the nearest Si's coupling by about 20%, and a weaker one by over a factor of two. Each PAW file was tested on a few small radicals or free ions, against all-electron X2C in PySCF in the same functional, with the coupling's operator by our own code. Each isotope below has VASP's error in a for the worst test with s-like spin, and for the worst with pure p or d spin, whose a comes from polarisation alone, where there was such a test. Those errors are percentages of the all-electron HSE06 value, and a positive one lies on the side away from zero. With p or d spin, much of r²SCAN's and PBEsol's difference from HSE06 in a is this error in the core's treatment, so b and the atoms' spins compare the functionals more fairly. The field gradients weren't tested in that way. Quadrupole couplings of B, Zn, Ga, Ge and In may be somewhat off. Searching 61 defects again, with three times the random moves, found a lower state at 7 of their 183 stable charges (4%).", "definitions": "Couplings are for H = S·A·I, with the state's whole spin S, and include the sign of the isotope's magnetic moment. The isotropic part a is the contact term. The axial part b is half of the dipolar principal value of largest size, so an axial tensor has a + 2b along its axis and a − b across it. At g = 2, 28.0 MHz splits a line by 1 mT. Vzz is the electric field gradient's principal value of largest size, and η is |Vxx − Vyy|/|Vzz|. In the methods other than HSE06, b and Vzz are from the principal values whose axes lie nearest to HSE06's. An atom's spin is the net spin, in electrons, of all the space that is nearer to it than to any other atom, so a vacancy's is shared among its neighbours. The parts by angular momentum are those within its PAW sphere, which misses much of a diffuse orbital and can take in some of a neighbour's. Places are in Å from the defect's middle. They and the axes are in the Cartesian frame of the primitive cell below. A small v is a vacancy.", "structure_in_HSE06": {"in_words": "One B lies 0.46 Å from a 4-fold site of Si, with 3 C at 1.63 to 1.64 Å. A 4-fold site of C is empty, 2.34 Å from the B.", "atoms_as_element_x_y_z_spin": ["B 0.00 1.10 0.39 0.00", "C -1.40 1.53 -0.33 0.00", "C 1.40 1.53 -0.33 0.00", "C 0.00 0.72 1.99 0.00", "Si 1.39 -2.03 0.26 0.09", "Si -1.39 -2.04 0.26 0.09", "Si 0.00 -1.12 -2.36 0.41"]}, "spin_on_all_atoms_by_element": {"HSE06": {"B": 0.0, "C": 0.26, "Si": 0.74}, "DD-PBE0": {"B": 0.0, "C": 0.26, "Si": 0.73}, "r²SCAN": {"B": 0.0, "C": 0.26, "Si": 0.74}, "PBEsol": {"B": 0.01, "C": 0.28, "Si": 0.71}, "PBEsol on the mesh": {"B": 0.01, "C": 0.28, "Si": 0.71}}, "isotopes": {"¹¹B": {"I": "3/2", "γ/2π_MHz/T": 13.663, "Q_barn": 0.04059, "natural_abundance_percent": 80.1, "tests_on_radicals": {"with s-like spin": {"all_electron_a_in_HSE06_MHz": 375, "VASP's_error_percent": {"HSE06": 1, "r²SCAN": 2, "PBEsol": 4}}, "with pure p spin": {"all_electron_a_in_HSE06_MHz": -22.0, "VASP's_error_percent": {"HSE06": 99, "r²SCAN": -81, "PBEsol": 5}}, "VASP's_error_in_b_in_HSE06_percent": 2}}, "²⁹Si": {"I": "1/2", "γ/2π_MHz/T": -8.465, "natural_abundance_percent": 4.6832, "tests_on_radicals": {"with s-like spin": {"all_electron_a_in_HSE06_MHz": -416, "VASP's_error_percent": {"HSE06": 1, "r²SCAN": -5, "PBEsol": 2}}, "with pure p spin": {"all_electron_a_in_HSE06_MHz": -145, "VASP's_error_percent": {"HSE06": 3, "r²SCAN": -15, "PBEsol": 8}}, "VASP's_error_in_b_in_HSE06_percent": -1}}, "¹³C": {"I": "1/2", "γ/2π_MHz/T": 10.708, "natural_abundance_percent": 1.07, "tests_on_radicals": {"with s-like spin": {"all_electron_a_in_HSE06_MHz": 288, "VASP's_error_percent": {"HSE06": 1, "r²SCAN": 9, "PBEsol": 5}}, "with pure p spin": {"all_electron_a_in_HSE06_MHz": 83.2, "VASP's_error_percent": {"HSE06": 5, "r²SCAN": 40, "PBEsol": 19}}, "VASP's_error_in_b_in_HSE06_percent": 3}}}, "about_the_shells": "No symmetry was imposed on the runs. The approximate point group has those of the crystal's operations that keep the nearby atoms within 0.07 Å (0.2 Å in a flexible network, if its bonds match), and the main spins and their couplings within 15%, in HSE06 or on a mesh if one was run. Spins and tensors are averaged over it, since the supercell and its k-point often have less symmetry than the defect. Where they split like nuclei by more than that, the group found is too low. A shell is the nuclei of one element that lie about as far from the defect's middle and whose principal values match within about 5% of the largest, by symmetry or by chance. Its values are their mean, and its place, neighbours and axis are those of one of them. Only the defect's own atoms, those with the most spin and the most strongly coupled are given, and none that lies nearly as close to the defect's image in the next cell. The values are for one frozen structure, whose spin can be gathered on fewer atoms than ESR finds. A real centre that hops or tunnels between like distortions shows their average, and one on another of the host's sites may differ.", "approximate_point_group": "Cs", "shells": [{"nucleus": "¹¹B", "count": 1, "role": "the defect's own", "place_Å": "0.00 1.10 0.39", "from_the_nearest_atom_with_the_most_spin_Å": 3.54, "neighbours": "3 C at 1.63 to 1.64 Å", "spin_on_each_atom": {"HSE06": 0.003, "DD-PBE0": 0.004, "r²SCAN": 0.003, "PBEsol": 0.007, "PBEsol on the mesh": 0.006}, "isotropic_a_MHz": {"HSE06": -0.79, "DD-PBE0": -0.72, "r²SCAN": -0.48, "PBEsol": -0.46, "PBEsol on the mesh": -0.22}, "core's_part_of_a_in_HSE06_MHz": -0.04, "axial_b_MHz": {"HSE06": 0.48, "DD-PBE0": 0.5, "r²SCAN": 0.47, "PBEsol": 0.6, "PBEsol on the mesh": 0.51}, "principal_values_in_HSE06_MHz": [-1.39, -1.14, 0.17], "axis_of_b_in_HSE06": "0.00 0.67 0.74", "quadrupole_coupling_eQVzz/h_MHz": {"HSE06": 4.11, "DD-PBE0": 4.02, "r²SCAN": 4.04, "PBEsol": 3.74, "PBEsol on the mesh": 3.81}, "η_in_HSE06": 0.02}, {"nucleus": "²⁹Si", "count": 1, "role": "the one with the most spin in HSE06", "place_Å": "0.00 -1.12 -2.36", "neighbours": "3 C at 1.88 Å", "spin_on_each_atom": {"HSE06": 0.407, "DD-PBE0": 0.392, "r²SCAN": 0.413, "PBEsol": 0.345, "PBEsol on the mesh": 0.342}, "spin_in_its_sphere_in_HSE06": {"s": 0.045, "p": 0.154, "d": 0.001}, "isotropic_a_MHz": {"HSE06": -398, "DD-PBE0": -372, "r²SCAN": -437, "PBEsol": -313, "PBEsol on the mesh": -328}, "axial_b_MHz": {"HSE06": -51.3, "DD-PBE0": -49.6, "r²SCAN": -51.4, "PBEsol": -44.0, "PBEsol on the mesh": -43.4}, "principal_values_in_HSE06_MHz": [-500, -347, -346], "axis_of_b_in_HSE06": "0.00 0.01 1.00"}, {"nucleus": "²⁹Si", "count": 2, "place_Å": "-1.39 -2.04 0.26", "from_the_nearest_atom_with_the_most_spin_Å": 3.11, "neighbours": "3 C at 1.88 to 1.93 Å", "spin_on_each_atom": {"HSE06": 0.094, "DD-PBE0": 0.094, "r²SCAN": 0.092, "PBEsol": 0.091, "PBEsol on the mesh": 0.094}, "spin_in_its_sphere_in_HSE06": {"s": 0.006, "p": 0.021, "d": 0.009}, "isotropic_a_MHz": {"HSE06": -54.2, "DD-PBE0": -53.2, "r²SCAN": -60.3, "PBEsol": -52.4, "PBEsol on the mesh": -53.9}, "axial_b_MHz": {"HSE06": -9.15, "DD-PBE0": -8.88, "r²SCAN": -9.78, "PBEsol": -7.92, "PBEsol on the mesh": -8.39}, "principal_values_in_HSE06_MHz": [-72.5, -46.8, -43.4], "axis_of_b_in_HSE06": "0.98 0.18 0.12"}, {"nucleus": "¹³C", "count": 2, "place_Å": "-1.52 -1.99 2.14", "from_the_nearest_atom_with_the_most_spin_Å": 4.83, "neighbours": "4 Si at 1.88 to 1.89 Å", "spin_on_each_atom": {"HSE06": 0.033, "DD-PBE0": 0.032, "r²SCAN": 0.033, "PBEsol": 0.031, "PBEsol on the mesh": 0.033}, "spin_in_its_sphere_in_HSE06": {"s": 0.004, "p": 0.013}, "isotropic_a_MHz": {"HSE06": 26.1, "DD-PBE0": 25.2, "r²SCAN": 29.2, "PBEsol": 22.4, "PBEsol on the mesh": 21.4}, "core's_part_of_a_in_HSE06_MHz": -2.29, "axial_b_MHz": {"HSE06": 2.79, "DD-PBE0": 2.76, "r²SCAN": 2.88, "PBEsol": 2.57, "PBEsol on the mesh": 2.85}, "principal_values_in_HSE06_MHz": [31.7, 23.5, 23.2], "axis_of_b_in_HSE06": "-0.34 0.00 0.94"}, {"nucleus": "²⁹Si", "count": 2, "place_Å": "-1.54 -2.00 -4.83", "from_the_nearest_atom_with_the_most_spin_Å": 3.04, "neighbours": "4 C at 1.88 Å", "spin_on_each_atom": {"HSE06": 0.018, "DD-PBE0": 0.018, "r²SCAN": 0.018, "PBEsol": 0.019, "PBEsol on the mesh": 0.019}, "spin_in_its_sphere_in_HSE06": {"s": 0.003, "p": 0.005, "d": 0.004}, "isotropic_a_MHz": {"HSE06": -25.7, "DD-PBE0": -25.5, "r²SCAN": -27.0, "PBEsol": -25.2, "PBEsol on the mesh": -25.5}, "axial_b_MHz": {"HSE06": -2.17, "DD-PBE0": -2.13, "r²SCAN": -2.22, "PBEsol": -1.97, "PBEsol on the mesh": -1.89}, "principal_values_in_HSE06_MHz": [-30.0, -23.8, -23.2], "axis_of_b_in_HSE06": "-0.27 -0.16 0.95"}, {"nucleus": "²⁹Si", "count": 1, "place_Å": "0.00 0.67 -4.81", "from_the_nearest_atom_with_the_most_spin_Å": 3.04, "neighbours": "4 C at 1.88 Å", "spin_on_each_atom": {"HSE06": 0.018, "DD-PBE0": 0.019, "r²SCAN": 0.018, "PBEsol": 0.019, "PBEsol on the mesh": 0.019}, "spin_in_its_sphere_in_HSE06": {"s": 0.003, "p": 0.005, "d": 0.004}, "isotropic_a_MHz": {"HSE06": -24.1, "DD-PBE0": -23.7, "r²SCAN": -25.7, "PBEsol": -22.1, "PBEsol on the mesh": -22.9}, "axial_b_MHz": {"HSE06": -2.14, "DD-PBE0": -2.1, "r²SCAN": -2.25, "PBEsol": -1.93, "PBEsol on the mesh": -1.86}, "principal_values_in_HSE06_MHz": [-28.4, -22.3, -21.6], "axis_of_b_in_HSE06": "0.00 0.34 0.94"}, {"nucleus": "¹³C", "count": 1, "place_Å": "0.00 0.67 -2.93", "from_the_nearest_atom_with_the_most_spin_Å": 1.88, "neighbours": "4 Si at 1.87 to 1.88 Å", "spin_on_each_atom": {"HSE06": 0.039, "DD-PBE0": 0.038, "r²SCAN": 0.037, "PBEsol": 0.038, "PBEsol on the mesh": 0.037}, "spin_in_its_sphere_in_HSE06": {"s": 0.002, "p": 0.014}, "isotropic_a_MHz": {"HSE06": 14.0, "DD-PBE0": 12.7, "r²SCAN": 17.8, "PBEsol": 9.26, "PBEsol on the mesh": 9.31}, "core's_part_of_a_in_HSE06_MHz": -2.86, "axial_b_MHz": {"HSE06": 3.59, "DD-PBE0": 3.57, "r²SCAN": 3.63, "PBEsol": 3.41, "PBEsol on the mesh": 3.28}, "principal_values_in_HSE06_MHz": [21.2, 10.6, 10.2], "axis_of_b_in_HSE06": "0.00 -0.56 0.83"}, {"nucleus": "¹³C", "count": 2, "place_Å": "-1.54 -2.01 -2.94", "from_the_nearest_atom_with_the_most_spin_Å": 1.88, "neighbours": "4 Si at 1.88 Å", "spin_on_each_atom": {"HSE06": 0.036, "DD-PBE0": 0.036, "r²SCAN": 0.034, "PBEsol": 0.036, "PBEsol on the mesh": 0.034}, "spin_in_its_sphere_in_HSE06": {"s": 0.002, "p": 0.013}, "isotropic_a_MHz": {"HSE06": 12.5, "DD-PBE0": 11.4, "r²SCAN": 15.5, "PBEsol": 8.57, "PBEsol on the mesh": 8.86}, "core's_part_of_a_in_HSE06_MHz": -2.67, "axial_b_MHz": {"HSE06": 3.43, "DD-PBE0": 3.43, "r²SCAN": 3.42, "PBEsol": 3.3, "PBEsol on the mesh": 3.13}, "principal_values_in_HSE06_MHz": [19.4, 9.19, 8.96], "axis_of_b_in_HSE06": "0.44 0.21 0.87"}], "agreement_between_methods": {"about": "Each is against HSE06. The overlap is 1 − Σ|s − s′|/Σ(|s| + |s′|) over all atoms, and is 1 where their spins are the same. The counts and the mean are over the shells above that have a principal value of 5 MHz or more in HSE06, and the mean is of the changes' sizes, in the principal value whose axis lies nearest to that of HSE06's largest.", "DD-PBE0": {"overlap_of_the_atoms'_spins": 0.98, "shells_with_the_same_sign_of_a": "7 of 7", "same_strongest_shell": true, "mean_change_in_the_largest_principal_value_percent": 4}, "r²SCAN": {"overlap_of_the_atoms'_spins": 0.99, "shells_with_the_same_sign_of_a": "7 of 7", "same_strongest_shell": true, "mean_change_in_the_largest_principal_value_percent": 10}, "PBEsol": {"overlap_of_the_atoms'_spins": 0.93, "shells_with_the_same_sign_of_a": "7 of 7", "same_strongest_shell": true, "mean_change_in_the_largest_principal_value_percent": 14}}, "host_crystal": {"space_group": "P6_3mc", "primitive_cell_Å": ["3.0779 0.0000 0.0000", "-1.5390 2.6655 0.0000", "0.0000 0.0000 10.0772"], "supercell_matrix": [[0, 4, 0], [2, -1, -1], [-5, -2, 0]], "nearest_image_Å": 12.3}, "run_times": ["a rough start in PBEsol or PBEsol+U, an HSE06 relaxation, and the couplings in HSE06 and then in the three other methods, and in PBEsol on a mesh, in VASP (159 atoms): 2,810 s on 16 vCPUs (Intel Xeon)."]}